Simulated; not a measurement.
{"formula": "Gd2Si2O7", "space_group": "Pnma", "property": "surface energy and band edges", "of": {"face": "(0 1 0)", "termination": "Gd, with 2 O at 0.78 Å beneath it as cut"}, "method": {"name": "r²SCAN on a slab, with HSE06 for the band edges that are marked so", "program": "dft", "known_error": "Magnets with a gap are untested, and on ten faces of other crystals ionisation energies were on average 0.8 eV too low in r²SCAN and 0.4 eV off in HSE06, and up to 1.7 and 1.1 too low."}, "notes": ["The slab was started in the crystal's magnetic order, and no other was tried at the face.", "The band edges are the crystal's own, and leave out the face's states in the gap.", "The moments are sizes, for each element's outermost atoms, however deep those lie. Each is within a sphere whose radius is about 0.4 of its atom's shortest bond, so a change in that bond at the face changes the value by that alone.", "The cut isn't flat, but goes round some atoms.", "The cut breaks 22.8 Gd–O (2.35 to 2.54 Å) bonds per nm², for the two new faces together.", "The slab's atoms weren't shaken in DFT, so any distortion that orders the orbitals at the face may have been missed. In our tests with a U on six faces whose ions have a choice of orbitals, shaking lowered two surface energies, by 12 and 23%.", "The slab is bare and stoichiometric. A learned potential (PET-OMat, with Tb for Gd) chose its cut and starting positions, from which r²SCAN relaxed it, with its middle held. A reconstruction may have been missed.", "The remaining notes are on the crystal's structure and ground state.", "The gap in r²SCAN is typically 20 to 30% too narrow, by our tests.", "r²SCAN can choose the wrong magnetic order, or give one to a crystal that really has none."], "caution": "Some of these results are doubtful; see the notes after them.", "structure": {"cell": {"a": 13.864, "b": 8.291, "c": 5.066}, "sites": [["Gd", "8d", 0.1255, 0.0082, 0.1617], ["Si", "4c", 0.18, 0.25, 0.6233], ["Si", "4c", 0.461, 0.25, 0.1236], ["O", "4c", 0.0796, 0.25, 0.442], ["O", "4c", 0.1546, 0.25, 0.9328], ["O", "4c", 0.4011, 0.25, 0.8503], ["O", "8d", 0.0471, 0.584, 0.7891], ["O", "8d", 0.2317, 0.0883, 0.5162]], "relaxed_in": "r²SCAN", "starting_structure": "a measured one from the Crystallography Open Database", "slab": {"atoms": 132, "thickness_A": 24.9, "surface_cell": {"a": 5.07, "b": 13.86, "gamma": 90.0}}}, "values": {"surface_energy_J_per_m2": 1.53, "ionisation_energy_eV": 4.35, "electron_affinity_eV": -0.61, "ionisation_energy_hse06_eV": 5.09, "electron_affinity_hse06_eV": -1.78, "gap_at_face_eV": 3.18, "filled_surface_states_above_valence_top_eV": 0.15, "empty_surface_states_below_conduction_bottom_eV": 1.62, "tensile_surface_stress_averaged_over_directions_N_per_m": -0.4, "outer_atoms_move_out_from_slab_middle_A": {"Gd": -0.46}, "moment_within_spheres_of_topmost_atoms_μB": {"Gd": 6.73}, "their_moment_within_spheres_in_the_crystal_μB": {"Gd": 6.85}}, "ground_state": {"method": "r²SCAN", "program": "dft", "energy_above_hull_meV_per_atom": 0, "magnetic_order": "antiferromagnetic", "kind_of_order_is_decided_in_this_method": false}, "notes_on_the_results": {"notes": ["The lowest of the face's empty states lies only 1.01 eV under the vacuum level, and so may reach well outside the face.", "The remaining notes are on the crystal's structure and ground state.", "The crystal's relaxation began in space group Pna2_1 with 44 atoms in the primitive cell, and ended within 0.03 Å of the higher symmetry of space group Pnma.", "The magnetic order is undecided, since the lowest states are too close to rank with confidence."]}, "run_times": {"this_property": ["The learned potential PET-OMat, first guess at the structure, which DFT may not use (44 atoms): 12 s on 4 vCPUs (AMD EPYC).", "The learned potential PET-OMat, screening and relaxations of candidate slabs, 4 runs: from 2.2 min (at most 96 atoms, 1 face) to 17 min (at most 200 atoms, 8 faces) on 16 vCPUs (AMD EPYC), summing to 26 min.", "r²SCAN relaxation in a fixed cell, 8 runs (spin-polarised, cell with vacuum): from 4.1 min (44 atoms, 8 k-points, 5 steps) to 2.3 h (132 atoms, 8 k-points, 7 steps) on 16 vCPUs (AMD EPYC), summing to 5.8 h.", "r²SCAN single point, 15 runs (spin-polarised): from 56 s (44 atoms, 6 k-points, cell with vacuum) to 16 min (132 atoms, 8 k-points, cell with vacuum) on 16 vCPUs (AMD EPYC), summing to 62 min.", "r²SCAN single point with band energies, 5 runs (spin-polarised): from 71 s (44 atoms, 18 k-points, bands at 1 k-point) to 42 min (132 atoms, 8 k-points, bands at 18 k-points, cell with vacuum) on 16 vCPUs (AMD EPYC), summing to 2.0 h.", "HSE06 single point with band energies (44 atoms, 18 k-points, bands at 1 k-point, spin-polarised): 8.3 min on 32 vCPUs (AMD EPYC).", "HSE06 single point, 2 runs (44 atoms, 6 k-points, spin-polarised, cell with vacuum): 28 to 32 min each on 16 vCPUs (AMD EPYC).", "HSE06 single point, 2 runs (88 atoms, 3 k-points, spin-polarised, cell with vacuum): 45 to 69 min each on 32 vCPUs (AMD EPYC).", "Together these used 230 vCPU-hours.", "These runs were for 4 cuts of its faces together."]}}